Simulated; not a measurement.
{"formula": "LaNiBi", "space_group": "F-43m", "property": "piezoelectric response", "method": {"name": "r²SCAN, from the Berry phases and stresses of strained cells, the Born charges and the vibrations at Γ, at 0 K", "program": "dft", "known_error": "In our tests of r²SCAN on three crystals like wurtzite, d₃₃ was 2 to 20% from the measured one, and a soft crystal's coefficients, or those whose electrons' and atoms' parts largely cancel, can be much further off."}, "notes": ["The coefficients are the independent ones of one domain, in Voigt's notation, with x along a and y in the plane of a and b. e is for a held strain, and d for a free crystal. Both change sign in the inverted crystal.", "The values leave out spin–orbit coupling.", "The remaining notes are on the crystal's structure and ground state.", "Without spin–orbit coupling, the gap in r²SCAN of a compound of Pb, Bi or Po can be far wider than the real one, as it is in PbTe and Bi₂Te₃.", "With spin–orbit coupling a gap in r²SCAN is usually too narrow, so it needn't be nearer the real one than the gap without."], "caution": "Some of these results are doubtful; see the notes after them.", "values": {"largest_longitudinal_e_C_per_m2": 0.3, "largest_longitudinal_d_pC_per_N": 5.6, "largest_shear_d_pC_per_N": 9.7, "size_of_hydrostatic_d_pC_per_N": 0.0, "largest_longitudinal_g_mV_m_per_N": 26.0, "largest_thickness_coupling_k2_percent": 0.4, "largest_shear_thickness_coupling_k2_percent": 1.2, "largest_clamped_film_e31f_C_per_m2": 0.38, "largest_harvesting_figure_GPa": 0.69, "e_C_per_m2": {"e14": 0.26}, "d_pC_per_N": {"d14": 9.7}, "elastic_constants_GPa": {"C11": 173, "C12": 28.6, "C44": 26.6}}, "structure": {"cell": {"a": 6.705}, "sites": [["La", "4a", 0, 0, 0], ["Ni", "4c", 0.25, 0.25, 0.25], ["Bi", "4b", 0.5, 0.5, 0.5]], "relaxed_in": "r²SCAN", "starting_structure": "a calculated one from the Open Quantum Materials Database"}, "ground_state": {"method": "r²SCAN", "program": "dft", "energy_above_hull_meV_per_atom": 115, "magnetic_order": "none"}, "notes_on_the_results": {"notes": ["The longitudinal e is largest in size along [111], at +0.30 C/m². Of that, −0.08 comes from the electrons with the atoms held, and +0.38 from the atoms' shifts, to which the vibration at 139 cm⁻¹ (66% La and 28% Bi, by kinetic energy) gives +0.20.", "A plate's most nearly longitudinal thickness vibration has a coupling k² of up to 0.4%, with the plate's normal along [111]. Along it, the static permittivity with the cell held is 24.1, and the stiffness against stretching is 112 GPa. A shear thickness vibration's k² is up to 1.2%, with the normal along [110]. Its motion is along (x, y, z) = (0.00, 0.00, 1.00), with an e of 0.26 C/m² in size and a stiffness at zero field of 26.6 GPa. The static permittivity along that normal is 24.1.", "In a film that its substrate holds in the plane, the transverse coefficient e₃₁,f, which is the charge on its faces for a stretch in the plane, is up to 0.38 C/m² in size, with the film's normal along (x, y, z) = (0.39, 0.39, 0.83). With that normal, e₃₁,f is −0.38 C/m² for a stretch along (x, y, z) = (0.71, −0.71, 0.00), against −0.11 for one across that. Of the −0.38, +0.11 comes from the electrons with the atoms held, and −0.49 from the atoms' shifts, to which the vibration at 139 cm⁻¹ (66% La and 28% Bi, by kinetic energy) gives −0.25. The harvesting figure e₃₁,f²/ε is up to 0.69 GPa, with the normal along (x, y, z) = (0.39, 0.39, 0.83), where the film's relative permittivity is 24.2.", "In size, the largest longitudinal d is 5.6 pC/N, along [111]. The largest voltage coefficient g of a plate with electrodes on its faces, which is d over the free crystal's permittivity, both along its normal, is 26.0 mV m/N, along [111]. The largest shear coefficient of any cut is 9.7 pC/N in size, with the field along [001], and the shear in the plane normal to the field. The crystal isn't polar, so an equal pressure on all sides gives no polarisation.", "A run warned that its k-mesh is coarse for the Berry phase, since the states at two neighbouring points overlap by only 0.77. So e and the figures that follow from it may be off, by an amount that we haven't tested.", "The remaining notes are on the crystal's structure and ground state.", "Learned potentials relaxed some other structures of this formula and put them higher, and DFT didn't calculate them, so one may still be lower."]}, "run_times": {"this_property": ["r²SCAN DFPT Γ-point phonons, permittivity and Born charges with their ground state (3 atoms, 7×7×7 k-mesh, further k-points of its own for the field's response): 52 s on 4 vCPUs (Intel Xeon).", "r²SCAN single point with Berry-phase polarisation, 3 runs (3 atoms, 10×10×10 k-mesh): 10 to 23 s each on 4 vCPUs (Intel Xeon), summing to 55 s.", "Together these used 7.1 vCPU-minutes."]}}